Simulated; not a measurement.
{"formula": "Y6InAl2", "space_group": "Immm", "property": "orbital make-up of the electronic states", "method": {"name": "r²SCAN, with Löwdin's projections of the states", "program": "our DFT code", "known_error": "In our tests on 61 crystals, our DFT code and VASP agreed within 0.05 eV on a centre and 1 point on a share nine times in ten, but another choice of orbitals often changes a share by 10 to 60% of itself, and typically moves a centre by 0.1 eV, or by 0.3 for an early metal's d and 0.7 for a metal's p."}, "notes": ["Our DFT code projects the states on free atoms' orbitals, made orthogonal by Löwdin's method, and our own script averages over energy, so counts and shares are approximate.", "A shell's centre is the mean energy of the middle 80% of its filled states, over all its element's atoms, and its marks are the means around their 10% and 90% points. Its count includes its share of the bonds, so a formally empty shell has one too.", "Energies are from the Fermi level, and states are counted down to −17 eV. A shell may have gaps between its marks, so its centre is a mean and needn't be a level. Weight in a distant band can pull a mark far out, and the centre too.", "Densities of states are of both spins, and are converged to about 5%, except beside narrow peaks and in dips. Those at the Fermi level are averaged over about 0.1 eV, so beside a steep edge they take in its tail.", "The rest of the states lies in shells that aren't named, such as most elements' outer s, or in no orbital, as between the atoms. Most metals' empty p shells aren't projected on, so their neighbours' counts and shares take in part of that weight.", "The d shell of Y is wide enough to take in part of the neighbours' states, so its weight in the filled states and at the Fermi level can be too high.", "These states are calculated without spin–orbit coupling, which would split In 5p."], "values": {"filled_shells": {"Y 4d": {"electrons_per_atom": 1.9, "centre_eV": -1.24, "lower_mark_eV": -3.9, "upper_mark_eV": -0.3}, "In 5s": {"electrons_per_atom": 1.2, "centre_eV": -5.65, "lower_mark_eV": -6.5, "upper_mark_eV": -3.5}, "In 5p": {"electrons_per_atom": 2.6, "centre_eV": -1.69, "lower_mark_eV": -3.3, "upper_mark_eV": -0.7}, "Al 3p": {"electrons_per_atom": 2.5, "centre_eV": -1.65, "lower_mark_eV": -4.1, "upper_mark_eV": -0.5}}, "states_at_the_fermi_level_per_eV_per_atom": 0.58, "mean_states_per_eV_per_atom_in_ranges_from_the_fermi_level": {"−1.5 to 0 eV": 0.98, "−0.3 to 0 eV": 0.6, "0 to 0.3 eV": 0.91, "0 to 1.5 eV": 1.01}, "shares_at_the_fermi_level_percent": {"Y 4d": 78, "Al 3p": 10, "In 5p": 2, "the rest": 9}, "states_at_the_fermi_level_per_eV_per_atom_of_its_element": {"Y 4d": 0.68, "In 5s": 0.014, "In 5p": 0.12, "Al 3p": 0.26}}, "structure": {"cell": {"a": 9.725, "b": 9.85, "c": 10.724}, "sites": [["Y", "8l", 0, 0.295, 0.3205], ["Y", "8m", 0.2003, 0, 0.2422], ["Y", "8n", 0.1825, 0.2747, 0], ["In", "2a", 0, 0, 0], ["In", "2c", 0.5, 0.5, 0], ["Al", "4e", 0.3567, 0, 0], ["Al", "4j", 0.5, 0, 0.3796]], "relaxed_in": "r²SCAN", "starting_structure": "a calculated one from the Alexandria database"}, "ground_state": {"method": "r²SCAN", "program": "our DFT code", "energy_above_hull_meV_per_atom": 11, "magnetic_order": "none"}, "notes_on_the_results": {"notes": ["Within 1.5 eV of the Fermi level the density of states, per eV and atom and averaged over about 0.1 eV, is highest (1.43) at −0.55 eV. It stays above half of that from −1.48 to −0.33 eV. Within 1.5 eV of the Fermi level it is lowest (0.54) at −0.05 eV."]}, "run_times": {"this_property": ["Our DFT code, r²SCAN single point with density of states (18 atoms, 5×5×5 k-mesh, 10×10×10 k-mesh for the density of states): 72 s on 16 vCPUs (AMD EPYC)."]}}